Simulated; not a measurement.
{"formula": "BaSiO3", "space_group": "P2_12_12_1", "property": "electronic permittivity and Born charges", "method": {"name": "HSE06 perturbation theory, with the ions held, on the structure from r²SCAN", "program": "dft", "known_error": "In our tests of HSE06 on 19 crystals without moments, the electronic permittivity was typically 2% from the measured one, and at worst 35% too low."}, "notes": ["The indices and the reflectance, at normal incidence, hold well below the gap and above the vibrations, and the polarisability is by Clausius and Mossotti's relation. A single permittivity is a mean over directions, and the single index and the reflectance follow from the mean electronic permittivity. The principal indices are listed lowest first, and the birefringence is their spread.", "Tensors have x along a and y in the plane of a and b, and a Born tensor is that of the atom at its site's listed position, with a row for each direction of the field. An element's sites are numbered in the structure's order.", "The structure's stability wasn't tested in HSE06.", "The remaining notes are on the crystal's structure and ground state.", "A real form can lie above another if it is made at high pressure or temperature. DFT can also misrank two forms, as r²SCAN puts rutile above anatase, and hcp Co above bcc.", "The gap in r²SCAN is typically 20 to 30% too narrow, by our tests."], "values": {"electronic_permittivity": 2.75, "refractive_index": 1.66, "principal_refractive_indices": [1.654, 1.657, 1.66], "birefringence": 0.006, "reflectance_below_the_gap": 0.061, "electronic_polarisability_Å3_per_formula_unit": 7.06, "electronic_permittivity_tensor": [[2.76, 0, 0], [0, 2.74, 0], [0, 0, 2.75]], "born_charges_e": [{"site": "Ba", "mean": 2.65, "tensor": [[2.76, -0.01, 0], [-0.01, 2.59, 0.12], [0.03, 0.17, 2.59]]}, {"site": "Si", "mean": 2.99, "tensor": [[3.03, 0, 0.11], [0.16, 2.99, 0.02], [-0.24, 0.17, 2.95]]}, {"site": "O1", "mean": -1.86, "tensor": [[-2.3, 0.26, 0.64], [0.26, -1.46, -0.19], [0.53, -0.1, -1.82]]}, {"site": "O2", "mean": -1.89, "tensor": [[-1.85, -0.14, 0], [-0.18, -2.27, 0.15], [0.07, 0.16, -1.56]]}, {"site": "O3", "mean": -1.89, "tensor": [[-1.63, 0.1, 0.08], [0.08, -1.86, -0.12], [0.15, -0.18, -2.17]]}]}, "measured": ["Measured: refractive index 1.67."], "structure": {"cell": {"a": 4.589, "b": 5.617, "c": 12.473}, "sites": [["Ba", "4a", 0.2292, 0.1868, 0.1425], ["Si", "4a", 0.176, 0.8005, 0.9266], ["O", "4a", 0.177, 0.28, 0.5433], ["O", "4a", 0.2413, 0.0762, 0.9041], ["O", "4a", 0.2435, 0.6142, 0.8328]], "relaxed_in": "r²SCAN", "starting_structure": "a calculated one from the Materials Project"}, "ground_state": {"method": "r²SCAN", "program": "dft", "energy_above_hull_meV_per_atom": 15, "magnetic_order": "none"}, "notes_on_the_results": {"notes": ["The remaining notes are on the crystal's structure and ground state.", "The crystal lies 15 meV per atom above another structure of this formula, one from the Materials Project in space group C2/c."]}, "run_times": {"this_property": ["HSE06 single point (20 atoms, 8 k-points): 20 s on 16 vCPUs (AMD EPYC).", "HSE06 DFPT permittivity and Born charges with their ground state (20 atoms, 8 k-points): 2.3 min on 16 vCPUs (AMD EPYC).", "Together these used 42 vCPU-minutes."]}}